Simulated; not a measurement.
{"formula": "Hf0.1Zr0.9O2", "space_group": "Pbca", "property": "random alloy", "of": {"alloy": "Hf1-xZrxO2", "x": 0.9}, "method": {"name": "r²SCAN on a special quasirandom cell of 120 atoms, at 0 K and without the entropy of mixing; the gap is HSE06's without spin–orbit coupling, self-consistent on one k-point, plus what a dense mesh adds in the end members, and with degenerate band edges averaged", "program": "The DFT code, and icet 4.0 for the arrangement"}, "notes": ["A point with no name holds a band edge of an end member, and in the alloy may lie on a valley's slope.", "In our tests two codes' mixing energies differed by up to 1.3 meV per atom, which here would be 0.04 eV in the interaction parameter.", "The cell holds only 4 Hf atoms, so it is a rough stand-in for a random alloy, above all for the bowing.", "The distances are means over each shared site's 7 nearest atoms.", "The formation energy is relative to ω-Zr (lower in r²SCAN than its usual form), hcp Hf and O₂ molecules.", "Our list of phases has no other structure of this formula, so none was compared.", "Coordinates of k are in the reciprocal axes of the conventional cell."], "values": {"band_gap_eV": 5.42, "band_gap_with_spin_orbit_eV": 5.42, "gap_type": "indirect", "valence_top_at": "Γ", "conduction_bottom_at": "near k = (0.36, 0, 0.19)", "least_direct_gap_eV": 5.56, "gaps_to_the_conduction_edge_at_other_points_eV": {"near k = (0.37, 0, 0)": 5.43}, "bowing_at_this_x_eV": 0.27, "end_members_gaps_in_this_structure_eV": {"HfO2": 5.97, "ZrO2": 5.38}, "mixing_energy_meV_per_atom": 0.2, "interaction_parameter_eV_per_shared_site": 0.005, "formation_energy_eV_per_atom": -3.734, "density_g_per_cm3": 6.48, "volume_Å3_per_atom": 11.27, "volume_above_vegards_law_percent": 0.0, "mean_nearest_neighbour_distances_Å": {"Hf–O": 2.15, "Zr–O": 2.16}}, "structure": {"cell": {"a": 5.095, "b": 10.084, "c": 5.266}, "sites": [[{"Hf": 0.1, "Zr": 0.9}, "8c", 0.2469, 0.1155, 0.0343], ["O", "8c", 0.0022, 0.0223, 0.7388], ["O", "8c", 0.1276, 0.7104, 0.3742]], "relaxed_in": "r²SCAN", "starting_structure": "one between the relaxed HfO2 and ZrO2, both begun in the structure of HfO2, which is a measured one from the Crystallography Open Database"}, "ground_state": {"method": "r²SCAN", "program": "dft", "energy_above_hull_meV_per_atom": 14}, "notes_on_the_results": {"notes": ["Among measured and predicted phases the hull is of ZrO2 (P2_1/c) and HfO2 (P2_1/c), and lies 14 meV per atom below the end members in this structure, from which the mixing energy is taken.", "The structure is the supercell's average, in HfO2's symmetry, and the atoms lie up to 0.02 Å from its sites. A learned potential took the relaxation's first steps, and DFT finished it."], "on_the_method": {"known_error": "In our tests on crystals other than halides to which it gave 4 to 6 eV, HSE06 missed 14 measured band gaps by 0.4 eV on average, nearly always too narrow, and 28 edges of absorption by as much, either way."}}, "run_times": {"this_property": ["r²SCAN single point, 7 runs (24 atoms): from 9 s (24 k-points) to 52 s (144 k-points) on 4 vCPUs, summing to 2.7 min.", "r²SCAN relaxation (24 atoms, 48 k-points, 5 steps): 20 s on 4 vCPUs (Intel Xeon 6975P-C).", "r²SCAN relaxation, 2 runs: 6 s (24 atoms, 48 k-points, 5 steps) and 80 s (120 atoms, 2×2×2 k-mesh, 4 steps) on 16 vCPUs (AMD EPYC).", "r²SCAN single point with band energies, 5 runs (24 atoms): from 7 s (5 k-points, bands at 3 k-points) to 40 s (48 k-points, bands at 76 k-points) on 4 vCPUs, summing to 79 s.", "r²SCAN single point with band energies, 3 runs: from 11 s (24 atoms, 48 k-points, bands at 38 k-points) to 44 s (120 atoms, 1 k-point, bands at 4 k-points) on 16 vCPUs, summing to 66 s.", "r²SCAN+SOC single point with band energies (24 atoms, 24 k-points, bands at 15 k-points): 31 s on 16 vCPUs (AMD EPYC).", "r²SCAN+SOC single point with band energies, 2 runs (24 atoms, 5 k-points, bands at 3 k-points): 19 to 22 s each on 4 vCPUs (AMD EPYC).", "The learned potential PET-MAD, first guess at the structure, which DFT may not use (24 atoms): 18 s on 4 vCPUs (AMD EPYC).", "The learned potential PET-MAD, relaxations of the shaken end members, with the choice of their supercell (120 atoms): 36 s on 4 vCPUs (AMD EPYC).", "HSE06 single point with band energies, 4 runs (24 atoms, bands at 3 k-points): from 23 s (18 k-points) to 45 s (5 k-points) on 16 vCPUs (AMD EPYC), summing to 2.1 min.", "icet and the learned potential PET-MAD, search for a special quasirandom structure, and its relaxation to start DFT from (120 atoms): 26 s on 4 vCPUs (AMD EPYC).", "HSE06 single point with unfolded bands (120 atoms, 1 k-point, bands at 3 k-points): 18 min on 16 vCPUs (AMD EPYC).", "Together these used 6.7 vCPU-hours.", "Of these, the runs added for a random alloy's supercell (methods run: r²SCAN, a learned potential, HSE06, r²SCAN+SOC) used 6.6 vCPU-hours.", "A calculation may also rest on runs that weren't added for it.", "Its runs, timed or not, include those on its pure end members."]}}